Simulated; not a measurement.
{"formula": "Ca2TaN3", "space_group": "Cmc2_1", "property": "relaxed structure and formation energy", "method": {"name": "r²SCAN", "program": "dft", "known_error": "On compounds other than oxides and halides in our tests, it missed measured formation enthalpies by 0.06 eV per atom and volumes by 1.6% on average. Its competing phases and elements may have used any of our builds. Put on one zero, their energies agreed within 0.13 meV per atom in nine of ten, but about one magnetic run in fifty ended in another state."}, "notes": ["A learned potential took the relaxation's first steps, and DFT finished it. No distortion of lower symmetry was looked for, except any that an order of spins or orbitals brings, so the crystal may be unstable against one.", "The values with spin–orbit coupling rest on a further run, with no atom moved. All the others leave it out.", "The hull is built from a list of measured and predicted phases of these elements, in the same method. Most of those were relaxed by a learned potential and then loosely by DFT, which in a few left the potential's cell as it was.", "In our tests the cohesive energies of 22 transition metals missed by 0.4 eV per atom on average, and a compound carries its elements' errors in proportion.", "A label such as N1 counts that element's sites, in the structure's order.", "The formation energy is relative to fcc Ca, bcc Ta and N₂ molecules.", "The gap in r²SCAN is typically 20 to 30% too narrow, by our tests.", "With spin–orbit coupling a gap in r²SCAN is usually too narrow, so it needn't be nearer the real one than the gap without."], "structure": {"cell": {"a": 11.34, "b": 6.696, "c": 5.123}, "sites": [["Ca", "8b", 0.1648, 0.1637, 0], ["Ta", "4a", 0, 0.3408, 0.4668], ["N", "4a", 0, 0.3747, 0.0876], ["N", "8b", 0.1428, 0.1914, 0.5249]], "relaxed_in": "r²SCAN", "before_relaxation": {"source": "a calculated one from the Alexandria database", "space_group": "Cmc2_1", "cell": {"a": 11.392, "b": 6.723, "c": 5.184}, "sites": [["Ca", "8b", 0.1647, 0.1641, 0], ["Ta", "4a", 0, 0.341, 0.4684], ["N", "4a", 0, 0.3744, 0.0909], ["N", "8b", 0.1431, 0.1909, 0.5278]]}}, "values": {"formation_energy_eV_per_atom": -1.48, "energy_above_hull_meV_per_atom": 0, "cohesive_energy_eV_per_atom": 5.89, "band_gap_eV": 3.38, "gap_is_direct": false, "least_direct_gap_eV": 3.4, "density_g_per_cm3": 5.18, "volume_Å3_per_atom": 16.21, "magnetic_order": "none", "formation_energy_with_spin_orbit_eV_per_atom": -1.478, "band_gap_with_spin_orbit_eV": 3.28, "least_direct_gap_with_spin_orbit_eV": 3.31, "dimensions_of_bonding": 3, "is_polar": true, "nearest_neighbours_Å": {"Ta–N": 1.93, "Ca–N": 2.39}, "neighbours": {"Ca": "5 N (3 at 2.39, 1 at 2.45 and 1 at 2.71 Å) [CaN₅ trigonal bipyramid]", "Ta": "4 N (2 at 1.93, 1 at 1.96 and 1 at 2.00 Å), 2 Ca at 3.26 Å and 2 Ta at 3.33 Å", "N1": "2 Ta at 1.96 and 2.00 Å (115° apart) and 2 Ca at 2.39 Å", "N2": "1 Ta at 1.93 Å and 4 Ca (2 at 2.39, 1 at 2.45 and 1 at 2.71 Å)"}, "shortest_distances_of_other_pairs_Å": {"Ca–Ca": 3.37}, "lowest_mixture_of_other_formulas": [{"formula": "Ca5TaN5", "space_group": "Pbcm", "share_of_atoms": 0.611, "formation_energy_eV_per_atom": -1.311, "structure_is_by_analogy": true}, {"formula": "CaTa2N4", "space_group": "Cmcm", "share_of_atoms": 0.389, "formation_energy_eV_per_atom": -1.394, "structure_is_from": "OQMD"}], "energy_above_that_mixture_meV_per_atom": -137}, "notes_on_the_results": {"notes": ["Through its 5 N, Ca shares edges with 4 Ca and 1 Ta, and corners with 5 Ca (Ca–N–Ca 103 to 166°) and 4 Ta. Through its 4 N, Ta shares edges with 2 Ca, and corners with 8 Ca and 2 Ta (Ta–N–Ta 115°).", "Learned potentials relaxed some other structures of this formula and put them higher, and DFT didn't calculate them. The nearest are in space groups C2/c and Cmce, and are estimated to lie about 70 and 105 meV per atom higher.", "The relaxed crystal is itself among the listed phases, one built by analogy with a form of Mg₂TaN₃.", "No moments survive from a start with parallel spins.", "The band gap is indirect, from a point near k = (0, 0.54, 0) to a point near k = (1, 0.25, 0). At their nearest, the two edges' k-points lie 0.20 Å⁻¹ apart. The least direct gap lies at a point near k = (1, 0.32, 0). Here k is in the reciprocal axes of the conventional cell."]}, "run_times": {"relaxation_and_ground_state": ["The learned potential PET-MAD, first guess at the structure, which DFT may not use (12 atoms): 13 s on 4 vCPUs (AMD EPYC).", "r²SCAN single point, 3 runs (12 atoms): from 8 s (36 k-points) to 25 s (192 k-points) on 4 vCPUs (AMD EPYC), summing to 49 s.", "r²SCAN relaxation (12 atoms, 48 k-points, 5 steps): 15 s on 4 vCPUs (AMD EPYC).", "r²SCAN single point with band energies, 3 runs (12 atoms, 48 k-points): from 7 s (bands at 11 k-points) to 23 s (bands at 59 k-points) on 4 vCPUs (AMD EPYC), summing to 44 s.", "r²SCAN+SOC single point with band energies, 2 runs (12 atoms, 36 k-points): 11 s (bands at 13 k-points) and 15 s (with a search for the band edges over many further k-points) on 16 vCPUs (AMD EPYC).", "Together these used 15 vCPU-minutes."]}}